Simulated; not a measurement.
{"formula": "CaTe", "space_group": "Fm-3m", "property": "an insulator's quasiparticle gap, as photoemission measures it", "method": {"name": "a repeat of G₀W₀, starting from the crystal as relaxed in r²SCAN+rVV10", "program": "VASP 6.6.1", "settings": {"start": "r²SCAN"}, "as_run": ["G₀W₀ was repeated only on a coarser k-mesh and with the smaller bases, with no estimate of the repeat's own error. The corrections for finer meshes and for the largest basis are our DFT code's in both results, and are unchecked."], "by_quantity": ["band gap, least direct gap: G₀W₀ from r²SCAN"], "the_first_calculation_in_general": "One step of many-body perturbation theory corrects a starting functional's band edges for screened exchange and correlation. Excitons, phonons and spin–orbit coupling, which usually lower absorption edges, are left out. Started from r²SCAN it averaged 0.1 eV above 24 simple solids' measured gaps, and started from HSE06 0.3, scattering by 0.2. From r²SCAN, shallow filled d levels left gaps too narrow, by 1.4 eV in CuCl and 0.5 in ZnO, probably partly because our basis is incomplete. Our DFT code calculates the quasiparticle levels. Our own scripts extrapolate them in plane waves and k-points, interpolate the corrections onto the crystal's denser bands, and for heavy atoms may estimate spin–orbit coupling from its effect in r²SCAN."}, "notes": ["VASP repeated G₀W₀ from r²SCAN on the ground state's structure, with its own PAW files, on 64 k-points. VASP also repeated the runs that extrapolate the basis, up to a cutoff of 400 eV in the screening, on a coarse mesh. The corrections for finer meshes and higher cutoffs are our DFT code's."], "caution": "Some of these results are doubtful; see the notes after them.", "values": {"band_gap_by_G₀W₀_from_r²SCAN_in_eV": 3.28, "least_direct_gap_by_G₀W₀_from_r²SCAN_in_eV": 4.45, "excess_of_the_least_direct_gap_over_the_band_gap_by_G₀W₀_from_r²SCAN_in_eV": 1.17}, "structure": {"cell": {"a": 6.348}, "sites": [["Ca", "4a", 0, 0, 0], ["Te", "4b", 0.5, 0.5, 0.5]], "relaxed_in": "r²SCAN+rVV10", "starting_structure": "a measured one from the Crystallography Open Database"}, "notes_on_the_results": {"notes": ["Band gap by G₀W₀: 3.28 eV with VASP's runs in place of those of our DFT code, against 3.19 from our DFT code alone. The least direct gap is 4.45 eV, against 4.37.", "G₀W₀ was repeated only on a coarser k-mesh and with the smaller bases, with no estimate of the repeat's own error. The corrections for finer meshes and for the largest basis are our DFT code's in both results, and are unchecked."]}, "run_times": {"this_calculation": ["VASP, G₀W₀@r²SCAN quasiparticle energies with their ground state, 4 runs (2 atoms): from 32 s (2×2×2 k-mesh, 160 bands, 100 eV screening cutoff) to 6.2 min (2×2×2 k-mesh, 1,184 bands, 400 eV screening cutoff) on 16 vCPUs, summing to 9.2 min."]}}